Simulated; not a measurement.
{"material": "amorphous SiO₂/largely crystalline HfO₂ with an oxide layer of 75% Ge and 25% Ce", "family": "dipole layers between amorphous silica and largely crystalline hafnia", "design": {"dopant": "Ge", "codopant": "Ce", "share": 25}, "added_cations_1e14_per_cm2": {"Ce": 1.81, "Ge": 5.44}, "method": "Learned potentials made this structure. NEP89 quenched the two films, and PET-MAD relaxed them, and then, with every mass set to 25 u, melted the middle of the stack at 5000 K, held it at 3200 K for 4.5 ps, cooled it to 1400 K in 9 ps and then to 100 K, and relaxed it. r²SCAN at 500 eV (PAW, Γ point, dipole correction) then relaxed it for up to 12 steps, towards 0.12 eV/Å. Atoms tagged 0 stayed where the potentials put them, and those tagged 2 moved as one body. The undoped stacks' and crystalline oxides' values were calculated beforehand in the DFT code, with the same PAW files. A threshold shift is the vacuum step of a blank, which is the same stack with a layer of HfO₂, less this stack's.", "check_against_measurements": "This method missed its check: for six elements, differences between mean shifts were 0.32 V off, where 0.25 was allowed and predicting no change gives 0.44. That supports a large change's direction, and not its size. The other quantities are unchecked. No measured shift was compared for Ce. No measured shift was compared for Ge.", "limits": "There is no silicon channel, gate metal or fixed charge, and the layer was put at the interface by hand. The potentials have no explicit long-range electrostatics. PET-MAD's energies favour large dipoles more than r²SCAN's do, so it probably exaggerates differences between layers. The slab's free faces can set its gap. The melt's height is fixed by an assumed volume for each oxide, which the added thickness mostly repeats.", "note": "This is one small glass. Its step scatters from glass to glass by 0.6 to 1.2 V, depending on the layer, so only the mean of many is a prediction. A state's shares are as the DFT code divides it among the atoms, and another division would give other shares.", "zero_of_the_shifts": "The blank only adds HfO₂ to HfO₂, which should shift nothing, yet its vacuum step lies 0.26 ± 0.05 V from that of the stack with no layer, for an unknown cause. So the zero of these shifts is unsure by about that much, and those from the blank were mostly more negative than the measured ones.", "threshold_shift_of_all_cells_V": {"mean": -0.281, "standard_error": 0.07, "cells": 121, "mean_from_the_stack_with_no_layer": -0.006}, "r2SCAN": {"vacuum_step_hafnia_less_silica_eV": -0.335, "slab_gap_eV": 0.217, "highest_filled_state_shares": {"O": 0.95, "Si": 0.0, "Hf": 0.05, "Ge": 0.0, "Ce": 0.0}, "lowest_empty_state_shares": {"O": 0.04, "Si": 0.0, "Hf": 0.0, "Ge": 0.0, "Ce": 0.96}, "threshold_shift_V": -1.29, "largest_force_left_eV_per_angstrom": 0.105, "dopants": {"Ce": {"effective_coordination_number": 5.54, "oxygen_bond_angstrom": 2.25, "share_of_its_oxygens_on_Si": 0.55, "share_of_its_oxygens_on_Hf": 0.64}, "Ge": {"effective_coordination_number": 3.94, "oxygen_bond_angstrom": 1.749, "share_of_its_oxygens_on_Si": 0.32, "share_of_its_oxygens_on_Hf": 0.55}}, "Si_O_Si_bridges": 41, "oxygens_on_one_Si": 14, "O_O_bonds": 0}, "structure_from_the_learned_potentials": {"cell_angstrom": [10.5, 10.5, 29.0], "elements": "O Si O O O O O O O O O O O Si Si Si O O Si Si O O O O Si Si O Si Si O Si O Si O O O O Si O Si Si O O O Si O O O O O Si O O O O O O O Si O Si O Si O O Si Si Si Si O O O O Hf O O O Hf O O O Hf O O Hf O O Hf Hf O O Hf O O O O Hf O O O O Hf Hf O Hf O Hf Hf O Hf O O O Hf O O Hf O O Hf O O O Hf Hf O Hf O O O O Hf Hf O O Hf O O O O O Hf O O Ge Ge O O Ce O O Ge O Ge Ce Ge O O O O O O Ge O O O O O", "tags": "100110001110111100110010000011100110110001111101011010011110000111001100121121222111221122211111122121222221211212221121221121112212211221112221111111111111111111111111", "positions_angstrom": [[0.38, 0.832, 12.914], [8.002, 7.991, 5.893], [7.133, 3.147, 7.264], [8.051, 6.366, 9.141], [1.265, 7.173, 10.29], [8.863, 3.274, 5.356], [6.727, 7.056, 5.506], [1.797, 2.548, 8.343], [7.79, 7.936, 12.281], [8.724, 4.841, 15.299], [3.485, 7.888, 9.602], [3.029, 1.208, 6.429], [9.383, 6.031, 11.492], [10.173, 1.64, 11.718], [2.649, 5.673, 12.322], [1.409, 8.214, 11.572], [7.755, 9.486, 5.231], [6.931, 1.698, 5.007], [6.133, 4.484, 11.583], [3.77, 10.005, 11.819], [6.109, 5.636, 7.639], [7.339, 0.576, 7.367], [3.214, 5.543, 10.809], [2.779, 5.827, 8.245], [5.842, 5.8, 6.052], [6.678, 1.872, 8.134], [9.803, 2.257, 7.812], [6.895, 0.259, 5.809], [4.668, 8.888, 9.262], [2.347, 7.294, 12.569], [7.99, 3.951, 16.436], [10.271, 7.116, 8.024], [10.006, 3.238, 6.493], [10.448, 8.374, 12.2], [7.445, 3.534, 11.322], [5.298, 10.439, 5.811], [5.926, 5.483, 10.33], [7.391, 1.926, 11.177], [10.113, 4.796, 6.939], [2.876, 5.554, 6.645], [8.895, 7.682, 8.682], [6.939, 1.697, 9.679], [0.136, 4.111, 9.711], [6.36, 1.356, 12.349], [9.147, 7.661, 11.503], [4.864, 3.41, 11.597], [8.03, 8.326, 7.478], [5.091, 2.46, 14.117], [1.516, 6.285, 6.06], [3.691, 1.092, 12.189], [4.845, 2.123, 12.574], [4.183, 9.732, 7.977], [8.681, 1.048, 11.489], [0.881, 2.665, 5.844], [4.234, 6.1, 5.921], [9.144, 8.459, 10.053], [2.242, 9.575, 11.392], [4.782, 9.881, 10.536], [2.655, 6.546, 9.658], [3.01, 3.944, 6.451], [10.464, 6.344, 6.6], [6.355, 4.455, 5.237], [4.367, 0.51, 7.014], [1.296, 4.844, 12.396], [0.388, 1.542, 10.268], [6.45, 6.335, 9.058], [2.219, 2.569, 6.763], [7.271, 3.165, 5.651], [0.362, 2.618, 9.059], [5.928, 7.887, 9.087], [9.401, 7.14, 5.594], [5.075, 1.674, 7.917], [7.421, 2.199, 20.384], [9.118, 10.096, 23.565], [3.716, 7.57, 20.381], [3.349, 9.981, 19.62], [5.618, 8.633, 22.172], [9.116, 6.566, 19.604], [2.118, 0.856, 21.985], [2.119, 3.381, 22.173], [7.368, 0.89, 23.941], [3.572, 7.756, 14.341], [0.644, 9.959, 20.125], [3.826, 2.037, 20.24], [7.367, 7.514, 22.461], [3.866, 6.14, 23.933], [3.73, 6.6, 16.028], [3.773, 2.739, 17.926], [2.118, 10.098, 23.566], [3.869, 8.948, 23.993], [9.116, 0.85, 21.982], [5.566, 8.065, 19.623], [3.73, 3.929, 16.309], [10.41, 4.75, 19.778], [4.327, 9.141, 13.048], [5.329, 6.188, 18.9], [5.767, 1.237, 19.837], [3.868, 0.89, 23.936], [2.118, 8.631, 22.174], [6.74, 9.997, 19.823], [5.619, 6.107, 21.98], [1.696, 5.381, 20.054], [3.868, 2.265, 22.466], [9.118, 3.376, 22.177], [5.618, 4.85, 23.562], [7.365, 3.7, 23.991], [3.866, 7.517, 22.463], [9.175, 2.983, 19.484], [7.367, 8.948, 23.988], [7.017, 1.415, 14.549], [9.144, 7.546, 15.186], [0.369, 3.697, 23.991], [0.876, 5.617, 15.802], [5.619, 10.099, 23.565], [9.12, 8.627, 22.173], [0.365, 6.138, 23.941], [9.007, 10.082, 19.953], [8.929, 2.083, 14.702], [9.121, 6.1, 21.98], [1.98, 0.995, 19.816], [2.112, 6.105, 21.983], [3.869, 3.7, 23.991], [2.25, 1.545, 17.93], [1.988, 8.524, 19.472], [0.368, 7.511, 22.467], [6.834, 5.027, 17.015], [2.449, 5.489, 16.932], [1.527, 9.061, 17.628], [0.369, 8.947, 23.993], [7.367, 6.141, 23.933], [5.591, 3.278, 18.794], [2.118, 4.849, 23.564], [7.367, 2.263, 22.467], [3.604, 9.794, 15.811], [2.027, 6.625, 18.514], [0.368, 2.262, 22.465], [5.618, 3.382, 22.171], [9.174, 1.07, 18.801], [5.084, 1.015, 17.807], [0.441, 2.285, 20.379], [5.621, 0.856, 21.984], [9.118, 4.848, 23.565], [0.366, 0.888, 23.937], [8.925, 3.333, 17.547], [1.78, 9.622, 16.056], [10.382, 4.63, 11.382], [9.163, 8.476, 18.959], [7.86, 4.778, 19.636], [5.329, 4.915, 14.991], [1.753, 8.432, 14.8], [0.52, 7.202, 20.401], [5.042, 10.059, 16.818], [6.268, 10.342, 15.55], [6.364, 4.851, 18.755], [7.403, 8.316, 14.349], [9.961, 0.708, 14.424], [3.62, 5.579, 13.585], [9.363, 6.182, 17.688], [8.464, 10.264, 14.132], [6.281, 5.076, 13.061], [0.625, 0.386, 15.663], [5.43, 8.657, 17.717], [9.726, 6.131, 16.01], [6.858, 2.971, 15.773], [2.646, 4.22, 18.702], [5.641, 7.25, 14.656], [7.326, 7.382, 20.372], [9.906, 3.168, 12.169]]}, "structure_after_r2SCAN": {"cell_angstrom": [10.5, 10.5, 29.0], "elements": "O Si O O O O O O O O O O O Si Si Si O O Si Si O O O O Si Si O Si Si O Si O Si O O O O Si O Si Si O O O Si O O O O O Si O O O O O O O Si O Si O Si O O Si Si Si Si O O O O Hf O O O Hf O O O Hf O O Hf O O Hf Hf O O Hf O O O O Hf O O O O Hf Hf O Hf O Hf Hf O Hf O O O Hf O O Hf O O Hf O O O Hf Hf O Hf O O O O Hf Hf O O Hf O O O O O Hf O O Ge Ge O O Ce O O Ge O Ge Ce Ge O O O O O O Ge O O O O O", "tags": "100110001110111100110010000011100110110001111101011010011110000111001100121121222111221122211111122121222221211212221121221121112212211221112221111111111111111111111111", "positions_angstrom": [[0.27, 0.881, 12.952], [8.002, 7.991, 5.893], [7.133, 3.147, 7.264], [8.052, 6.355, 9.116], [1.259, 7.222, 10.269], [8.863, 3.274, 5.356], [6.727, 7.056, 5.506], [1.797, 2.548, 8.343], [7.8, 8.001, 12.374], [8.495, 5.03, 15.476], [3.499, 7.887, 9.587], [3.029, 1.208, 6.429], [9.347, 6.085, 11.486], [10.116, 1.686, 11.726], [2.589, 5.749, 12.343], [1.391, 8.275, 11.538], [7.755, 9.486, 5.231], [6.931, 1.698, 5.007], [6.079, 4.564, 11.644], [3.749, 10.061, 11.812], [6.109, 5.636, 7.639], [7.339, 0.576, 7.367], [3.175, 5.587, 10.839], [2.779, 5.827, 8.245], [5.842, 5.8, 6.052], [6.678, 1.872, 8.134], [9.803, 2.257, 7.812], [6.895, 0.259, 5.809], [4.676, 8.896, 9.268], [2.315, 7.379, 12.57], [7.748, 4.125, 16.592], [10.271, 7.116, 8.024], [10.006, 3.238, 6.493], [10.436, 8.44, 12.173], [7.39, 3.607, 11.379], [5.298, 10.439, 5.811], [5.912, 5.55, 10.364], [7.339, 2.002, 11.208], [10.113, 4.796, 6.939], [2.876, 5.554, 6.645], [8.895, 7.682, 8.682], [6.919, 1.785, 9.688], [0.14, 4.137, 9.709], [6.301, 1.441, 12.38], [9.116, 7.714, 11.534], [4.809, 3.488, 11.621], [8.03, 8.326, 7.478], [4.973, 2.513, 14.144], [1.516, 6.285, 6.06], [3.661, 1.155, 12.138], [4.785, 2.197, 12.588], [4.183, 9.732, 7.977], [8.622, 1.107, 11.488], [0.881, 2.665, 5.844], [4.234, 6.1, 5.921], [9.091, 8.468, 10.056], [2.229, 9.631, 11.352], [4.783, 9.88, 10.552], [2.644, 6.566, 9.654], [3.01, 3.944, 6.451], [10.464, 6.344, 6.6], [6.355, 4.455, 5.237], [4.367, 0.51, 7.014], [1.229, 4.937, 12.412], [0.357, 1.573, 10.286], [6.449, 6.348, 9.062], [2.219, 2.569, 6.763], [7.271, 3.165, 5.651], [0.358, 2.636, 9.066], [5.944, 7.907, 9.078], [9.401, 7.14, 5.594], [5.075, 1.674, 7.917], [7.055, 2.356, 20.559], [8.739, 10.251, 23.733], [3.351, 7.714, 20.532], [2.992, 10.137, 19.779], [5.239, 8.787, 22.34], [8.77, 6.734, 19.771], [1.739, 1.01, 22.153], [1.74, 3.536, 22.341], [6.99, 1.044, 24.109], [3.469, 7.861, 14.384], [0.292, 10.105, 20.22], [3.469, 2.194, 20.386], [6.988, 7.669, 22.629], [3.488, 6.295, 24.101], [3.579, 6.708, 16.066], [3.437, 2.887, 18.11], [1.74, 10.252, 23.734], [3.49, 9.103, 24.161], [8.737, 1.005, 22.15], [5.213, 8.216, 19.789], [3.545, 4.075, 16.467], [10.081, 4.903, 19.944], [4.267, 9.235, 13.086], [4.98, 6.342, 18.998], [5.414, 1.386, 20.016], [3.49, 1.045, 24.104], [1.74, 8.785, 22.342], [6.361, 10.142, 20.005], [5.24, 6.261, 22.148], [1.354, 5.561, 20.206], [3.489, 2.42, 22.634], [8.739, 3.53, 22.345], [5.239, 5.004, 23.73], [6.986, 3.855, 24.16], [3.488, 7.671, 22.631], [8.819, 3.132, 19.661], [6.988, 9.103, 24.156], [6.876, 1.535, 14.656], [9.058, 7.689, 15.31], [-0.009, 3.852, 24.16], [0.689, 5.734, 16.033], [5.24, 10.254, 23.733], [8.741, 8.782, 22.342], [-0.013, 6.293, 24.11], [8.642, 10.243, 20.126], [8.798, 2.206, 14.71], [8.743, 6.254, 22.149], [1.623, 1.156, 19.99], [1.734, 6.259, 22.151], [3.49, 3.854, 24.159], [1.888, 1.74, 18.109], [1.647, 8.687, 19.58], [-0.011, 7.665, 22.635], [6.52, 5.137, 17.137], [2.3, 5.686, 17.11], [1.318, 9.202, 17.683], [-0.01, 9.102, 24.161], [6.989, 6.296, 24.101], [5.266, 3.43, 18.956], [1.739, 5.003, 23.733], [6.988, 2.417, 22.635], [3.445, 9.957, 15.878], [1.696, 6.791, 18.64], [-0.01, 2.417, 22.634], [5.239, 3.537, 22.339], [8.768, 1.224, 18.962], [4.767, 1.168, 17.95], [0.065, 2.423, 20.547], [5.242, 1.011, 22.152], [8.739, 5.002, 23.733], [-0.013, 1.042, 24.105], [8.653, 3.497, 17.709], [1.636, 9.721, 16.109], [10.346, 4.683, 11.37], [8.782, 8.636, 19.126], [7.517, 4.944, 19.764], [5.145, 5.006, 15.1], [1.657, 8.51, 14.856], [0.18, 7.361, 20.544], [4.844, 10.228, 16.948], [6.123, 10.501, 15.719], [6.02, 5.001, 18.89], [7.316, 8.406, 14.435], [9.826, 0.821, 14.452], [3.52, 5.646, 13.635], [9.066, 6.354, 17.848], [8.312, 10.369, 14.222], [6.169, 5.136, 13.135], [0.489, 0.483, 15.683], [5.134, 8.82, 17.874], [9.544, 6.272, 16.208], [6.702, 3.118, 15.832], [2.387, 4.426, 18.858], [5.542, 7.326, 14.727], [6.956, 7.527, 20.533], [9.873, 3.222, 12.157]]}, "run_times": ["melt and quench of 2 cells with the learned potential PET-MAD, 64 runs (168 atoms): 2,099 to 6,248 s each on 4 vCPUs (AMD EPYC, Intel Xeon).", "r²SCAN relaxation, 127 runs (168 atoms): 336 to 10,335 s each on 16 vCPUs (AMD EPYC, Intel Xeon).", "HSE06 single point, 4 runs (168 atoms): 605 to 1,280 s each on 16 vCPUs (AMD EPYC, Intel Xeon)."]}